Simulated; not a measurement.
{"formula": "Bi2Te3", "space_group": "C2/m", "property": "doping limits", "method": {"name": "r²SCAN+rVV10 supercells of the charged native defects, at one k-point, corrected for their size, and set against HSE06's band edges", "program": "VASP 6.6.1, with our DFT code for the band edges and the permittivity, and pydefect 0.10.1 for the correction", "known_error": "Where two crystals' limits differed by 0.75 eV or more, the one with the lower value had reached the higher measured carrier density in 26 of 26 p-type pairs, mostly against three oxides, and 36 of 47 n-type ones, and in wide gaps the limits can be too hopeful by 0.7 eV or more."}, "notes": ["A limit is the Fermi level at which the first of these native defects costs nothing, and says nothing of whether a dopant dissolves or is shallow.", "The remaining notes are on the crystal's structure and ground state.", "Without spin–orbit coupling, the gap in r²SCAN+rVV10 of a compound of Pb, Bi or Po can be far wider than the real one, as it is in PbTe and Bi₂Te₃.", "With spin–orbit coupling a gap in r²SCAN+rVV10 is usually too narrow, so it needn't be nearer the real one than the gap without."], "caution": "Some of these results are doubtful; see the notes after them.", "structure": {"cell": {"a": 15.743, "b": 4.322, "c": 10.221, "beta": 94.42}, "sites": [["Bi", "4i", 0.0225, 0, 0.2891], ["Bi", "4i", 0.2319, 0, 0.6937], ["Te", "4i", 0.1737, 0, 0.1364], ["Te", "4i", 0.3641, 0, 0.5049], ["Te", "4i", 0.4288, 0, 0.1387]], "relaxed_in": "r²SCAN+rVV10", "starting_structure": "a calculated one from the Materials Cloud three-dimensional crystals database, as copied in the data set Massive Atomic Diversity"}, "values": {"host_band_gap_eV": 0.54, "p_type_limit_above_valence_band_eV": null, "n_type_limit_below_conduction_band_eV": -0.09, "growth_for_these_limits": "the only one that competing phases leave"}, "ground_state": {"method": "r²SCAN+rVV10", "program": "our DFT code", "energy_above_hull_meV_per_atom": 66, "magnetic_order": "none"}, "notes_on_the_results": {"notes": ["The limits are from vacancies of Bi and Te; interstitial Bi and Te; the antisites Te on Bi and Bi on Te. Net charges are in brackets, with any spin. With its electrons paired, each is taken at its usual charges. Unpaired electrons are tried where one of those states has a level for them. A listed state needn't be the defect's stable one anywhere in the gap, and at a high charge may include carriers that the host traps beside it. The supercell has 50 atoms, and its images lie 10.2 Å apart. There, at one mean-value k-point, away from Γ, VASP relaxed 26 defect structures with PBEsol, and then, with r²SCAN+rVV10, each defect's best at each charge that it held. A relaxation stops, often at its first step in the second functional, once it is predicted to gain under 4 meV more in the first or 8 meV in the second, and that gain is counted. One that runs out of steps may have up to 50 meV left. The size correction (after Kumagai and Oba) uses a static permittivity of 20 to 104 by axis, from our DFT code's perturbation theory with r²SCAN. That functional gives this crystal a direct gap of only 0.52 eV, so the permittivity is a rough one, from a coarse k-mesh that avoids the points of high symmetry.", "Aligned by the mean electrostatic potential, HSE06's valence-band top lies 0.17 eV below r²SCAN+rVV10's, and its conduction-band bottom 0.04 eV above r²SCAN+rVV10's, whose gap is 0.33 eV with the supercell's settings. Spin–orbit coupling is left out, and may narrow that gap by up to about 1 eV. The chemical potentials are bounded by the crystal's competing phases, calculated in our DFT code with r²SCAN+rVV10 at 0 K. Any lower form of its own formula is ignored. These energies put the crystal 5 meV per atom above its competing phases of other formulas, which is within the functional's error, so it is taken as level with them, which narrows the chemical potentials' range or fixes them.", "p-type limit: not settled, since the whole cell rearranged around one form of interstitial Bi (5+), which might pin first. The structures that did settle put it at 0.07 eV or more, counted from the valence-band top into the gap. With the Fermi level at that value, interstitial Bi (3+) costs nothing. This is with chemical potentials, counted from the elements at 0 K, of −0.49 eV for Bi and −0.02 eV for Te, in equilibrium with solid BiTe₂ (structure by analogy) and solid Bi₈Te₉ from the Materials Project. The limit depends on how stable solid BiTe₂ really is, for which only a predicted structure was used.", "In that growth, with the Fermi level at the valence-band top, the formation energies, in the order in which the donors would pin it, are −0.20 eV for interstitial Bi (3+), 0.05 eV for Te on Bi (+), 0.26 eV for the Te vacancy (2+), 0.79 eV for interstitial Bi (5+) and 0.33 eV for interstitial Bi (2+, spin 1/2). Where a defect costs more at a greater charge, by these energies it never takes that charge with the Fermi level in the gap. Interstitial Bi (3+) has 6 Te at 3.07 to 3.20 Å and 2 Bi at 3.68 Å, and 2 Bi atoms have moved 0.7 Å away from it.", "n-type limit: −0.09 eV, counted from the conduction-band bottom into the gap, and so inside the band. Only with the Fermi level there would the Bi vacancy (3−) cost nothing. By HSE06's edges that is too near the edge to tell whether n-type doping is hindered. This is in the same growth.", "In that growth, with the Fermi level at the conduction-band bottom, the formation energies, in the order in which the acceptors would pin it, are 0.26 eV for the Bi vacancy (3−), 1.35 eV for interstitial Te (2−), 1.39 eV for the Te vacancy (2−), 1.01 eV for Bi on Te (−), 1.46 eV for interstitial Te (−, spin 1/2) and 1.83 eV for the Te vacancy (−, spin 1/2). For a lower form of interstitial Te (2−) there is only a rough estimate from PBEsol, by which it would pin the Fermi level later. Around the Bi vacancy (3−), its 5 nearest Te (at first 2.95 to 3.42 Å away) move by up to 0.2 Å outwards and 0.5 Å inwards.", "Interstitial Bi (4+) is left out, since it doesn't hold that charge here, and takes electrons from the valence band or from distant atoms. Whether a defect holds a charge was tested only in PBEsol or r²SCAN, so a state that is left out might be held with the Fermi level between r²SCAN's band edge and HSE06's. A hole or an electron in a wide orbital that is made of a band's own states is taken to move with that band's edge from r²SCAN to HSE06. The formation energies above include that change, which is 0.17 eV for the Te vacancy (−, spin 1/2).", "The remaining notes are on the crystal's structure and ground state.", "The crystal lies 66 meV per atom above another structure of this formula, a measured one (COD 9012064) in space group R-3m."]}, "run_times": {"this_property": ["Our DFT code, r²SCAN single point, 2 runs (10 atoms): 9 s (36 k-points) and 16 s (120 k-points) on 4 vCPUs (AMD EPYC).", "Our DFT code, r²SCAN single point with band energies, 3 runs (10 atoms, 81 k-points): from 9 s (bands at 47 k-points) to 14 s (bands at 132 k-points) on 16 vCPUs, summing to 35 s.", "Our DFT code, r²SCAN single point with band energies, 2 runs (10 atoms): 14 s (60 k-points, bands at 4 k-points) and 16 s (81 k-points, bands at 20 k-points) on 4 vCPUs (AMD EPYC).", "Our DFT code, HSE06 single point with band energies (10 atoms, 60 k-points, bands at 8 k-points): 5.0 min on 16 vCPUs (Intel Xeon).", "Our DFT code, r²SCAN DFPT permittivity and Born charges with their ground state (10 atoms, 30 k-points): 2.4 min on 16 vCPUs (AMD EPYC).", "Our DFT code, r²SCAN DFPT Γ-point phonons with their ground state (10 atoms, 30 k-points): 7.5 min on 16 vCPUs (AMD EPYC).", "pydefect, finite-size charge corrections, 37 runs: 2 to 3 s each on 4 vCPUs (AMD EPYC), summing to 1.7 min.", "Its runs, timed or not, include those on the perfect crystal, and any on an element, but not those behind its hull of competing phases."]}}